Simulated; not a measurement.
{"film": "amorphous In–Zn oxide (In:Zn = 2:1)", "defect": "one F in place of an O", "series": "F atoms in place of O in amorphous In–Zn oxide (In:Zn = 2:1), from site to site", "method": "Plane-wave PAW DFT in our DFT code, at the one k-point (¼, ¼, ¼) and at the film's own fixed lattice. r²SCAN found the structures, with the middle of a smooth cutoff at 330 eV in the searches and then at 540 eV. HSE06, DD-PBE0 and HISS are single points at those structures, at 510 eV. DD-PBE0 has 1/ε∞ = 0.246 of exact exchange, by the film's calculated ε∞, and HISS is a double range-separated hybrid. An even number of electrons was relaxed without spin, and then tested for a lower magnetic state in r²SCAN, but not in the hybrids. \"HSE06, relaxed\" is no single point, but has each structure converged again in HSE06. At each charge DFT relaxed starting structures about the site. Where a first round of those gave a form of the wanted sort, with an even number of electrons, a learned potential proposed more. The lowest form of that sort was taken, which needn't be the lowest in the cell. Where hops were searched, it then settled, step by step, into any lower minimum that it reaches with its charge kept, either over less than 0.2 eV or, if that minimum is no hop away, by a way no higher than its lowest hop. The film wasn't annealed about it. At +1 it's the ion F⁻ at the chosen O's site, or within 2.5 Å of it. At −1, r²SCAN searched for a form that traps two further electrons on metals, of which one lies within 4.2 Å of that site or of the ion. Where there is none, or the level (+1/−1) lies over the conduction edge, it's a shallow donor as far as this search shows, and any such trap is at most metastable. Its starts had the ion at or beside its site, so that form and level are for an ion that has had no time to diffuse away. Parting into a neutral vacancy and a distant ion is often lower, and is estimated apart, where both were calculated. That adds the vacancy's formation energy to that of the added ion that is its cell's lowest in r²SCAN, with no interaction or barrier. Charge 0 wasn't searched, since all three traps of one electron that we tested gave it to the band in a larger cell. A formation energy has the Fermi level at the same method's conduction edge, counts F from ½F₂ and O from ½O₂ at rest, and has Kumagai and Oba's correction for a charge's images. A level (q/q′) is the Fermi level at which those charges' lowest forms tie. Unless they say otherwise, levels are counted from the same method's conduction edge in the perfect cell, with its atoms at rest, so a positive one is in the band. The valence edge is that cell's highest filled level, and a level under it means that the holes would rather be in the band. Two charges' forms may lie at different places, and what is calculated from both then includes the energy of that move. The edges are from a 2×2×2 mesh through Γ. Electrons that spread over more than a quarter of the atoms are the band's, and give no value. Atoms' charges and spins, lengths and harmonic wavenumbers are r²SCAN's, the last with all but the defect's own atoms held. A free energy adds the ideal gases, those atoms' modes and an O₂'s spin states, less the chosen O's three modes for each O of the film that those atoms include or replace, and no other change in the film's vibrations or edges. To see whether the glass itself had relaxed, each of r²SCAN's forms was undone and relaxed, which can miss a gain. A form one hop away wasn't, and may include one. It's the end of a hop that was recorded, and others may end lower. In, Ga and Zn count as bonded to O, F or N within 2.65, 2.35 and 2.5 Å, and to Cl within 0.35 more. Two anions are bonded within 2.1 Å, or 2.3 with Cl. A metal's count of O leaves out an added O₂. Its bond to O is broken or made if it passes that length by 0.15 Å on both sides. Coordinates are in Å from the middle of the defect's anions, or from the O that has most of a lone hole, as are a form's distances to the chosen site and to other forms. The film's change leaves out any atom that is added or taken out, with its bonds.", "film's_making": "The film is modelled by 8 cubic, periodic and stoichiometric cells of 168 atoms, with no surface and no hydrogen of their own. A learned potential cooled each from a melt, at 30 K/ps from 1,900 to 700 K, at no pressure. Most compositions were cooled more slowly, but those like this one then tend to crystallise. r²SCAN relaxed the cells to zero pressure, though a cube keeps a shear stress of about 1 GPa, and aged them: it put a vacancy (neutral, and +2) or a proton at each O, or a hydride beside each metal atom, relaxed, undid that and relaxed again, and kept any form that was over 0.04 eV lower with no O–O or metal–metal bond. A wider search can still find lower ones. A sputtered or ALD film isn't made so, and its structure may differ.", "known_errors": "At 30 sites of ten such defects in three compositions, r²SCAN's search was repeated with up to twice the starts and other random shakes. Of their 55 forms, 51 kept their energy within 0.05 eV. The other four differed by 0.3 to 0.5 eV (20 to 35% of r²SCAN's mean gap), two each way, so a search can miss a lower form. The two that fell were among the five traps beside F or Cl, so the level (+1/−1) may well be too high, there by 0.15 eV. In cells four times as large, relaxed again in r²SCAN at the lower cutoff and with no new search, 55 formation energies moved by 0.13 eV, and 39 levels by 0.12 (root mean squares; both about 9% of that gap). Those of charged added O, of two holes and of two trapped electrons moved by up to 0.5. At the same structures, 16 r²SCAN levels differed in VASP by 0.04 eV, and 47 formation energies by 0.08 (root mean squares; 3 and 6% of that gap). From each method's conduction edge, 27 two-electron levels of added O, and of N, F or Cl in an O's place, lay on average 0.60 eV higher in r²SCAN than in the RPA with G₀W₀'s edge, and 0.42 higher in HSE06 (20 and 14% of G₀W₀'s gap). DD-PBE0's and HISS's differed from the RPA's by 2 and 4% of it (root mean squares).", "lab_check": "No energy or level of this defect in an amorphous film was compared with a measurement, so those and their trends with composition are unchecked. In crystals, the enthalpies of making ZnF₂ and GaF₃ from their metals' oxides and F₂, with O₂ given off, were compared with measured ones, at 298 K and with r²SCAN's harmonic modes. HSE06's were 2.5% off (0.05 eV for each F; a root mean square), within our bar of 0.2 eV, r²SCAN's and DD-PBE0's 3%, and HISS's 6%. In crystalline In₂O₃ and ZnO, r²SCAN's search found no form that traps further electrons. That agrees with measured films of In₂O₃ and (Mg,Zn)O, in which F is a shallow donor, though most of their F gives no carrier. HSE06's gap of amorphous InGaZnO₄ is 21% under measured ones, and DD-PBE0's and HISS's are 8 to 9% over.", "cell": {"atoms": "In48 Zn24 O96", "side_Å": 13.01, "film's_density_g/cm³": 6.48}, "site": "cell 7, site 121 (In2Zn), an O that was chosen at random, apart from its cell's others", "that_O_in_the_perfect_film": {"its_metals_(and_how_many_O_each_has)": "Zn at 1.90 Å (4 O), In at 2.05 Å (5 O), In at 2.08 Å (5 O)", "Bader_charge_e": -1.27, "electron's_potential_energy_over_the_mean_at_O_eV": 0.05, "atoms_within_3.5_Å_of_it_xyz": "O 0.00 0.00 0.00; Zn 0.21 -1.47 -1.18; In -1.89 0.78 0.19; In 1.87 0.89 0.17; O 1.81 1.36 -1.95; O -1.23 1.73 2.10; O -1.34 -2.59 -0.67; O -0.79 -0.69 -2.84; O 1.93 0.97 2.46; O 3.19 -0.71 0.23; O 1.57 3.02 0.51"}, "cell's_gap_eV": {"r²SCAN": 0.91, "HSE06": 1.94, "DD-PBE0": 2.59, "HISS": 2.83, "HSE06, relaxed": 2.01}, "calculated_static_permittivity_in_the_correction": 14.2, "charges": [{"charge": "+1", "starting_structures": "33", "it_is": "a fluoride ion", "its_anions": [{"atom": "F", "its_metals_(and_how_many_O_each_has)": "In at 2.05 Å (4 O), In at 2.29 Å (5 O)", "Bader_charge_e": -0.8}], "from_the_chosen_site_Å": 0.85, "film's_change": {"furthest_move": "O by 1.36 Å", "move_over_0.5_Å": "6 O and 1 Zn", "bonds_broken": "1 In–O and 3 Zn–O", "bonds_made": "4 In–O and 3 Zn–O"}, "atoms_within_3.5_Å_xyz": "F 0.00 0.00 0.00; In -1.97 0.12 0.57; In 2.26 0.25 0.25; Zn 0.69 -2.36 -0.76; O 2.08 -1.77 0.39; O 1.92 0.88 -1.79; O -1.07 0.97 2.41; O -0.31 -1.58 -2.41; O 1.87 2.27 0.81; In -0.31 2.73 1.52; O -2.33 2.16 0.37; In 0.48 0.31 -3.16; O -1.43 1.38 -2.63; O -3.07 -0.63 -1.10; O -0.95 -3.32 -0.28", "its_own_atoms'_wavenumbers_cm⁻¹": [460, 186, 130], "formation_energy_eV": {"r²SCAN": -1.78, "HSE06": -1.53, "DD-PBE0": -1.25, "HISS": -1.15, "HSE06, relaxed": -1.48}, "of_which_the_images'_correction_in_r²SCAN_eV": 0.09, "to_add_for_a_free_energy_eV": {"against": "1 bar of F₂ and 0.2 bar of O₂"}}, {"charge": "−1", "starting_structures": "43, of which 26 shared their charge with a band, or had no bond to hold it", "it_is": "a fluoride ion, with two electrons trapped near it", "its_anions": [{"atom": "F", "its_metals_(and_how_many_O_each_has)": "Zn at 2.02 Å (4 O), In at 2.30 Å (4 O)", "Bader_charge_e": -0.81}], "trapped_electrons": {"of_the_highest_filled_level": "In with 4 O has 19% (and gains 0.52 e), In with 4 O has 17% (and gains 0.52 e)", "closest_of_those_metals": "In–In at 2.88 Å, against 3.76 in the perfect film"}, "from_the_chosen_site_Å": 2.02, "film's_change": {"furthest_move": "O by 1.42 Å", "move_over_0.5_Å": "4 O, 2 In and 3 Zn", "bonds_broken": "1 In–O and 4 Zn–O", "bonds_made": "4 In–O and 3 Zn–O"}, "atoms_within_3.5_Å_xyz": "F 0.00 0.00 0.00; Zn -1.34 0.12 1.51; In -0.86 1.74 -1.23; O -2.55 0.92 -0.04; O -0.34 -1.64 -2.22; O -1.36 -1.84 1.67; O 0.14 0.65 2.83; O -0.61 2.73 0.80; Zn 1.28 -0.65 -2.65; O 2.62 0.09 -1.52; In -1.37 -2.66 -0.67; Zn 2.87 -1.25 -0.23; Zn 1.38 -0.73 2.77; In 1.99 2.08 -1.48; O 2.41 -1.84 1.52; In 0.98 2.54 2.18", "its_own_atoms'_wavenumbers_cm⁻¹": [323, 232, 154], "trapped_electrons'_Kohn–Sham_level_from_the_conduction_edge_eV": {"r²SCAN": -0.04, "HSE06": -0.56, "DD-PBE0": -1.18, "HISS": -1.04, "HSE06, relaxed": -0.74}, "formation_energy_eV": {"r²SCAN": 0.52, "HSE06": 0.38, "DD-PBE0": 0.09, "HISS": 0.11, "HSE06, relaxed": 0.3}, "of_which_the_images'_correction_in_r²SCAN_eV": 0.09, "to_add_for_a_free_energy_eV": {"against": "1 bar of F₂ and 0.2 bar of O₂"}}], "between_the_charges'_forms_in_r²SCAN_Å": {"+1 and −1": 2.6}, "levels_from_the_conduction_edge_eV": {"(+1/−1)": {"r²SCAN": 1.15, "HSE06": 0.95, "DD-PBE0": 0.67, "HISS": 0.63, "HSE06, relaxed": 0.89}}, "stablest_of_these_charges_at_the_conduction_edge,_before_any_hop": {"r²SCAN": "+1", "HSE06": "+1", "DD-PBE0": "+1", "HISS": "+1", "HSE06, relaxed": "+1"}, "those_methods_agree_on_it": true, "formation_energy_of_this_site's_bare_vacancy,_before_any_settling_elsewhere,_by_charge_eV": {"+2": {"r²SCAN": 1.83, "HSE06": 2.11, "DD-PBE0": 2.68, "HISS": 3.3, "HSE06, relaxed": 2.19}, "0": {"r²SCAN": 2.87, "HSE06": 2.69, "DD-PBE0": 2.7, "HISS": 3.14, "HSE06, relaxed": 2.67}}, "energy_of_filling_it_from_½F₂,_with_electrons_at_the_conduction_edge_eV": {"from charge 0 to +1": {"r²SCAN": -4.65, "HSE06": -4.22, "DD-PBE0": -3.95, "HISS": -4.29, "HSE06, relaxed": -4.15}, "from charge +2 to +1": {"r²SCAN": -3.61, "HSE06": -3.64, "DD-PBE0": -3.94, "HISS": -4.45, "HSE06, relaxed": -3.67}}, "if_it_parts_into_that_vacancy_and_a_distant_ion": {"added_ions_compared_in_this_cell": 2, "formation_energy_of_the_lowest_at_−1_eV": {"r²SCAN": -2.93, "HSE06": -2.85, "DD-PBE0": -3.15, "HISS": -3.59, "HSE06, relaxed": -2.88}, "its_sum_with_the_neutral_vacancy's_eV": {"r²SCAN": -0.06, "HSE06": -0.16, "DD-PBE0": -0.45, "HISS": -0.45, "HSE06, relaxed": -0.21}, "that_sum_over_the_searched_form_at_−1_eV": {"r²SCAN": -0.58, "HSE06": -0.54, "DD-PBE0": -0.54, "HISS": -0.56, "HSE06, relaxed": -0.51}, "level_(+1/−1)_with_that_sum,_from_the_conduction_edge_eV": {"r²SCAN": 0.86, "HSE06": 0.69, "DD-PBE0": 0.4, "HISS": 0.35, "HSE06, relaxed": 0.63}}, "notes": ["At charge +1, this is the form into which it settled while its hops were searched, 0.07 eV under the first search's lowest in r²SCAN. ", "At charge −1 the ion lies 2.0 Å from its site, so that form may be better seen as an added ion near a neutral vacancy.", "At charge +1, the film doesn't go back once the defect is undone, but in r²SCAN stays 0.13 eV over where it began.", "At charge −1, in r²SCAN, the highest filled level lies over the conduction edge or within 0.3 eV of it, so in a larger cell the band may take its electrons.", "At charge −1, the film doesn't go back once the defect is undone, but in r²SCAN stays 0.28 eV over where it began.", "In r²SCAN, HSE06, DD-PBE0, HISS and relaxed HSE06 it's a shallow donor here, unless the ion can leave its site behind, and this form at −1 is at most metastable."], "note_on_the_runs": "A run of rough relaxations has up to four, with the time of all and the steps of the longest.", "run_times": ["rough r²SCAN relaxations of a search, in our DFT code, 46 runs (168 atoms): 61 to 1,789 s each on 4 vCPUs (AMD EPYC, AMD EPYC 9755, Intel Xeon).", "relaxations with a learned potential, and not DFT (168 atoms): 8 s on one shared H100.", "r²SCAN relaxation and single point, in our DFT code, 6 runs (168 atoms): 189 to 337 s each on 8 vCPUs (AMD EPYC, AMD EPYC 9755, Intel Xeon).", "single points in HSE06, DD-PBE0, HISS, with the search for lower states, in our DFT code, 3 runs (168 atoms): 43 to 47 s each on one H100.", "HSE06 relaxation and single point, in our DFT code, 3 runs (168 atoms): 26 to 47 s each on one H100.", "r²SCAN force constants by finite differences, in our DFT code, 4 runs (168 atoms): 185 to 521 s each on 8 vCPUs (AMD EPYC, AMD EPYC 9755, Intel Xeon).", "the molecule F₂ in each method, with its modes, in our DFT code (2 atoms): 208 s on 8 vCPUs (AMD EPYC 9755).", "the molecule O₂ in each method, in our DFT code (2 atoms): 246 s on 8 vCPUs (AMD EPYC).", "single points in HSE06, DD-PBE0, HISS, with the search for lower states, in our DFT code (168 atoms): 51 s on one H200.", "HSE06 relaxation and single point, in our DFT code (168 atoms): 23 s on one H200.", "single points in r²SCAN, HSE06, DD-PBE0, HISS, with the search for lower states, in our DFT code (168 atoms): 124 s on one H200.", "single points in HSE06, with the search for lower states, in our DFT code (168 atoms): 36 s on one H200."]}